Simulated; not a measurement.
{"formula": "Ag2SnTe2S", "space_group": "Cmc2_1", "property": "Bader charges", "method": {"name": "r²SCAN+rVV10, with Bader's analysis of the density", "program": "our DFT code", "known_error": "In our tests on over 100 crystals, our DFT code's and VASP's mean charges of an element differed by 0.01 e in the median, and by about 0.3 e at most, in perchlorates, where our DFT code's match a calculation with all the electrons."}, "notes": ["A Bader charge is not an oxidation state: in a salt it's usually smaller, and in an alloy it also counts how the atoms share the space.", "Our own script averages the atoms' charges, and gives any maximum of the density on a bond between two like atoms of a non-metal or metalloid to those atoms.", "The values leave out spin–orbit coupling.", "The remaining notes are on the crystal's structure and ground state.", "The ground state's two gaps alone don't show whether spin–orbit coupling has inverted the bands.", "r²SCAN+rVV10 puts Cu's and Ag's filled d levels too high, so such a compound's gap is typically 0.6 to 1.1 eV too narrow, and can close."], "structure": {"cell": {"a": 13.343, "b": 7.507, "c": 7.085}, "sites": [["Ag", "8b", 0.1448, 0.1743, 0], ["Sn", "4a", 0, 0.3425, 0.4975], ["Te", "8b", 0.1694, 0.1762, 0.6142], ["S", "4a", 0, 0.3503, 0.1368]], "relaxed_in": "r²SCAN+rVV10", "starting_structure": "a calculated one from the Alexandria database"}, "values": {"mean_charges_e": {"Ag": 0.22, "Sn": 1.1, "Te": -0.35, "S": -0.84}, "mean_basin_volumes_Å3": {"Ag": 24.2, "Sn": 23.4, "Te": 38.8, "S": 27.8}}, "ground_state": {"method": "r²SCAN+rVV10", "program": "our DFT code", "energy_above_hull_meV_per_atom": 72, "magnetic_order": "none"}, "run_times": {"this_property": ["Our DFT code, r²SCAN+rVV10 single point with Bader charges (12 atoms, 120 k-points): 49 s on 4 vCPUs (AMD EPYC)."]}}